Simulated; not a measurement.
{"material": "amorphous SiO₂/largely crystalline HfO₂ with an oxide layer of 75% Gd and 25% Dy", "family": "dipole layers between amorphous silica and largely crystalline hafnia", "design": {"dopant": "Dy", "codopant": "Gd", "share": 75}, "added_cations_1e14_per_cm2": {"Dy": 1.81, "Gd": 5.44}, "method": "Learned potentials made this structure. NEP89 quenched the two films, and PET-MAD relaxed them, and then, with every mass set to 25 u, melted the middle of the stack at 5000 K, held it at 3200 K for 4.5 ps, cooled it to 1400 K in 9 ps and then to 100 K, and relaxed it. r²SCAN in VASP at 420 eV (PAW, Γ point, dipole correction) then relaxed it for up to 12 steps, towards 0.12 eV/Å. Atoms tagged 0 stayed where the potentials put them, and those tagged 2 moved as one body. A threshold shift is the vacuum step of a blank, which is the same stack with a layer of HfO₂, less this stack's. The learned potential is poor for open 4f shells, so it melted Y in place of Dy, and only the DFT relaxation tells the two apart. There Dy is trivalent, with its 4f electrons held in the core, so their levels are left out of the gap. The learned potential is poor for open 4f shells, so it melted Y in place of Gd, and only the DFT relaxation tells the two apart. There Gd is trivalent, with its 4f electrons held in the core, so their levels are left out of the gap. Our DFT code has no PAW file of Eu, Gd or Yb with 4f in the core, so VASP calculated these cells. The undoped ones are our DFT code's.", "check_against_measurements": "This method missed its check: for six elements, differences between mean shifts were 0.32 V off, where 0.25 was allowed and predicting no change gives 0.44. That supports a large change's direction, and not its size. The other quantities are unchecked. Measured with Dy alone, in other stacks: about −0.25 V from a 1 nm cap, of which an unknown share reached the interface (Van Elshocht et al., Journal of Vacuum Science and Technology B 27, 209, 2009). Measured with Gd alone, in other stacks: about −0.35 V from a cap of unknown dose, though +0.11 V without the gate's silicon overlayer (Caraveo-Frescas et al., Applied Physics Letters, 2012).", "limits": "There is no silicon channel, gate metal or fixed charge, and the layer was put at the interface by hand. The potentials have no explicit long-range electrostatics. PET-MAD's energies favour large dipoles more than r²SCAN's do, so it probably exaggerates differences between layers. The slab's free faces can set its gap. The melt's height is fixed by an assumed volume for each oxide, which the added thickness mostly repeats.", "note": "This is one small glass. Its step scatters from glass to glass by 0.6 to 1.2 V, depending on the layer, so only the mean of many is a prediction. A state's shares are of its weight inside VASP's PAW spheres, and another division would give other shares.", "caution": "Some of these results are doubtful; see the notes after them.", "zero_of_the_shifts": "The blank only adds HfO₂ to HfO₂, which should shift nothing, yet its vacuum step lies 0.26 ± 0.05 V from that of the stack with no layer, for an unknown cause. So the zero of these shifts is unsure by about that much, and those from the blank were mostly more negative than the measured ones.", "threshold_shift_of_all_cells_V": {"mean": -0.475, "standard_error": 0.069, "cells": 128, "mean_from_the_stack_with_no_layer": -0.21}, "r2SCAN": {"vacuum_step_hafnia_less_silica_eV": -1.032, "slab_gap_eV": 2.802, "highest_filled_state_shares": {"O": 0.95, "Si": 0.0, "Hf": 0.01, "Gd": 0.03, "Dy": 0.01}, "lowest_empty_state_shares": {"O": 0.46, "Si": 0.54, "Hf": 0.0, "Gd": 0.0, "Dy": 0.0}, "threshold_shift_V": -0.487, "largest_force_left_eV_per_angstrom": 0.121, "dopants": {"Dy": {"effective_coordination_number": 5.23, "oxygen_bond_angstrom": 2.285, "share_of_its_oxygens_on_Si": 0.42, "share_of_its_oxygens_on_Hf": 0.5}, "Gd": {"effective_coordination_number": 5.95, "oxygen_bond_angstrom": 2.324, "share_of_its_oxygens_on_Si": 0.5, "share_of_its_oxygens_on_Hf": 0.5}}, "Si_O_Si_bridges": 41, "oxygens_on_one_Si": 13, "O_O_bonds": 0}, "structure_from_the_learned_potentials": {"cell_angstrom": [10.5, 10.5, 29.0], "elements": "O Si O Si O O O Si O O Si Si O O Si Si O Si O Si O O O O O O Si O O Si Si O Si O O O O O O O O O Si O Si Si Si Si O O O O O O O O Si Si O O O O Si Si O O Si O O O O Si O O Hf O Hf O O O O O O O Hf Hf O Hf O O O O O O O O O O O Hf O Hf O O O Hf Hf O Hf O Hf O O O O Hf O O O O O Hf Hf Hf O Hf O Hf O O O O O Hf Hf O Hf Hf Hf O Hf O Hf O O Gd O Gd O O Gd Gd O O Dy O O O O Dy Gd Gd O O", "tags": "10011010111001110001011000111001110010000001100101111000100010110011111012112111111111122212211122222221211122212221212122211111222121122221112211111111111111111111", "positions_angstrom": [[4.863, 3.259, 11.852], [8.084, 5.656, 6.501], [2.458, 1.23, 7.697], [2.185, 1.673, 10.967], [4.241, 6.402, 9.864], [4.621, 7.228, 5.406], [2.471, 2.795, 9.807], [8.967, 0.831, 7.085], [3.936, 8.324, 11.743], [6.516, 9.084, 10.876], [3.558, 5.595, 16.185], [7.81, 8.662, 6.702], [7.625, 8.585, 8.335], [8.278, 6.603, 10.626], [3.391, 6.927, 11.204], [6.493, 9.086, 9.316], [8.011, 5.58, 8.129], [2.859, 3.557, 5.668], [8.404, 7.239, 6.174], [8.946, 3.761, 11.468], [5.014, 1.647, 7.144], [9.346, 4.613, 12.792], [3.086, 9.958, 14.13], [6.356, 9.006, 6.07], [0.539, 3.223, 7.865], [4.599, 8.04, 7.869], [3.827, 0.5, 13.149], [9.51, 4.367, 10.07], [7.326, 3.725, 11.293], [5.016, 5.669, 5.82], [3.93, 6.607, 8.295], [6.647, 1.216, 11.475], [1.233, 7.364, 9.161], [3.557, 5.96, 12.497], [9.648, 1.973, 6.136], [4.716, 5.544, 7.398], [1.13, 0.683, 10.284], [10.43, 6.488, 8.853], [6.643, 5.344, 5.736], [5.637, 10.237, 8.659], [2.336, 6.854, 8.053], [2.965, 3.714, 7.279], [6.07, 1.26, 8.291], [3.731, 1.881, 14.003], [6.618, 10.266, 12.092], [10.417, 3.417, 6.347], [4.815, 8.59, 6.34], [9.531, 9.493, 12.311], [9.85, 0.458, 8.38], [9.543, 9.644, 10.667], [7.989, 9.886, 12.813], [3.413, 0.805, 11.587], [1.85, 7.052, 10.627], [3.967, 4.629, 5.073], [7.546, 1.38, 7.643], [0.984, 8.976, 8.945], [6.097, 2.703, 11.038], [3.644, 0.997, 6.555], [3.87, 9.921, 6.125], [9.304, 4.615, 6.116], [5.086, 1.912, 16.391], [1.226, 3.705, 5.364], [9.02, 5.817, 9.453], [0.031, 1.748, 12.815], [8.76, 9.914, 6.297], [3.258, 1.998, 5.308], [0.114, 10.18, 9.568], [5.349, 10.216, 13.103], [5.869, 2.358, 9.445], [10.259, 2.22, 14.311], [9.8, 8.05, 12.871], [2.073, 2.758, 8.232], [8.242, 10.256, 16.572], [3.202, 9.026, 22.105], [6.426, 0.516, 16.785], [8.328, 7.688, 20.177], [1.45, 7.912, 22.391], [2.449, 5.394, 15.052], [1.415, 7.625, 20.282], [1.352, 2.759, 16.383], [3.552, 10.063, 18.616], [8.808, 3.119, 16.381], [4.93, 5.131, 19.694], [10.167, 7.731, 18.277], [3.109, 1.11, 19.824], [3.189, 6.271, 19.75], [4.984, 2.014, 20.196], [10.2, 10.499, 23.494], [8.449, 4.096, 23.92], [4.948, 4.096, 23.927], [4.376, 7.05, 16.266], [8.452, 1.291, 23.869], [1.452, 9.35, 23.917], [4.982, 7.691, 20.036], [4.862, 4.647, 15.698], [1.536, 5.099, 19.78], [10.199, 9.026, 22.104], [8.449, 9.348, 23.919], [4.95, 6.539, 23.87], [3.201, 5.246, 23.496], [10.197, 1.249, 21.909], [3.202, 10.496, 23.496], [1.447, 6.54, 23.862], [6.322, 10.071, 18.61], [1.446, 1.292, 23.866], [10.198, 0.985, 19.886], [8.553, 3.674, 18.316], [8.496, 5.176, 19.848], [6.7, 10.497, 23.496], [3.202, 3.776, 22.105], [8.448, 2.661, 22.394], [5.084, 9.639, 16.297], [6.696, 3.777, 22.106], [3.202, 1.25, 21.914], [4.95, 9.347, 23.923], [1.425, 3.552, 18.269], [6.695, 6.5, 21.914], [6.776, 7.554, 17.936], [6.698, 9.028, 22.104], [1.451, 2.41, 20.224], [10.2, 6.499, 21.909], [8.449, 7.912, 22.393], [6.698, 5.245, 23.498], [10.28, 6.258, 19.677], [10.218, 2.279, 18.37], [8.454, 8.962, 18.546], [6.882, 4.879, 17.9], [1.412, 9.073, 18.44], [1.453, 4.098, 23.919], [3.201, 6.5, 21.912], [4.953, 1.29, 23.872], [6.966, 2.136, 18.175], [8.451, 6.538, 23.863], [6.852, 1.115, 19.899], [6.702, 6.23, 19.642], [10.201, 3.774, 22.104], [4.95, 7.909, 22.395], [1.452, 2.661, 22.392], [10.201, 5.246, 23.493], [10.082, 10.187, 18.321], [4.761, 8.526, 17.977], [3.126, 2.321, 18.247], [4.949, 2.659, 22.396], [6.698, 1.251, 21.912], [8.45, 2.435, 20.247], [10.129, 1.136, 16.376], [8.582, 5.874, 15.074], [8.253, 6.6, 12.889], [3.119, 4.982, 17.665], [0.046, 0.126, 12.882], [4.33, 8.025, 13.839], [3.088, 1.028, 16.039], [10.268, 4.86, 17.976], [6.291, 7.108, 13.957], [6.686, 6.213, 15.948], [8.431, 10.339, 20.092], [1.475, 2.37, 12.272], [1.429, 10.369, 20.014], [2.923, 7.611, 18.242], [10.069, 4.327, 15.107], [5.051, 3.523, 17.911], [3.828, 4.07, 13.555], [9.448, 2.227, 11.703], [1.506, 10.198, 16.75]]}, "structure_after_r2SCAN": {"cell_angstrom": [10.5, 10.5, 29.0], "elements": "O Si O Si O O O Si O O Si Si O O Si Si O Si O Si O O O O O O Si O O Si Si O Si O O O O O O O O O Si O Si Si Si Si O O O O O O O O Si Si O O O O Si Si O O Si O O O O Si O O Hf O Hf O O O O O O O Hf Hf O Hf O O O O O O O O O O O Hf O Hf O O O Hf Hf O Hf O Hf O O O O Hf O O O O O Hf Hf Hf O Hf O Hf O O O O O Hf Hf O Hf Hf Hf O Hf O Hf O O Gd O Gd O O Gd Gd O O Dy O O O O Dy Gd Gd O O", "tags": "10011010111001110001011000111001110010000001100101111000100010110011111012112111111111122212211122222221211122212221212122211111222121122221112211111111111111111111", "positions_angstrom": [[4.83, 3.255, 11.765], [8.084, 5.656, 6.501], [2.458, 1.23, 7.697], [2.229, 1.617, 10.886], [4.229, 6.372, 9.857], [4.621, 7.228, 5.406], [2.493, 2.797, 9.792], [8.967, 0.831, 7.085], [3.992, 8.31, 11.686], [6.544, 9.088, 10.854], [3.266, 5.273, 15.967], [7.81, 8.662, 6.702], [7.625, 8.585, 8.335], [8.271, 6.601, 10.589], [3.38, 6.934, 11.182], [6.451, 9.043, 9.298], [8.011, 5.58, 8.129], [2.859, 3.557, 5.668], [8.404, 7.239, 6.174], [8.976, 3.723, 11.386], [5.014, 1.647, 7.144], [9.44, 4.554, 12.694], [2.976, 9.832, 13.903], [6.356, 9.006, 6.07], [0.539, 3.223, 7.865], [4.599, 8.04, 7.869], [3.807, 0.359, 12.995], [9.494, 4.348, 9.985], [7.347, 3.695, 11.313], [5.016, 5.669, 5.82], [3.93, 6.607, 8.295], [6.644, 1.212, 11.492], [1.229, 7.367, 9.149], [3.453, 5.962, 12.478], [9.648, 1.973, 6.136], [4.716, 5.544, 7.398], [1.115, 0.681, 10.25], [10.43, 6.488, 8.853], [6.643, 5.344, 5.736], [5.637, 10.237, 8.659], [2.336, 6.854, 8.053], [2.965, 3.714, 7.279], [6.07, 1.26, 8.291], [3.665, 1.731, 13.833], [6.633, 10.244, 12.072], [10.417, 3.417, 6.347], [4.815, 8.59, 6.34], [9.538, 9.446, 12.279], [9.85, 0.458, 8.38], [9.532, 9.611, 10.64], [8.014, 9.892, 12.8], [3.46, 0.717, 11.424], [1.841, 7.069, 10.614], [3.967, 4.629, 5.073], [7.546, 1.38, 7.643], [0.984, 8.976, 8.945], [6.109, 2.693, 11.027], [3.644, 0.997, 6.555], [3.87, 9.921, 6.125], [9.304, 4.615, 6.116], [4.874, 1.504, 16.186], [1.226, 3.705, 5.364], [9.023, 5.818, 9.427], [0.037, 1.705, 12.656], [8.76, 9.914, 6.297], [3.258, 1.998, 5.308], [0.098, 10.166, 9.552], [5.358, 10.167, 13.076], [5.892, 2.358, 9.439], [10.15, 2.18, 14.106], [9.802, 8.019, 12.872], [2.073, 2.758, 8.232], [8.034, 9.886, 16.26], [2.982, 8.664, 21.723], [6.207, 0.111, 16.428], [8.139, 7.34, 19.816], [1.229, 7.549, 22.008], [2.038, 5.102, 14.945], [1.175, 7.287, 19.92], [1.163, 2.508, 16.135], [3.384, 9.761, 18.234], [8.615, 2.859, 16.084], [4.718, 4.838, 19.401], [9.955, 7.394, 17.908], [2.893, 0.75, 19.465], [2.952, 5.933, 19.4], [4.78, 1.68, 19.796], [9.98, 10.136, 23.111], [8.229, 3.734, 23.537], [4.728, 3.733, 23.545], [4.141, 6.689, 16.021], [8.231, 0.928, 23.486], [1.232, 8.988, 23.535], [4.758, 7.366, 19.692], [4.518, 4.302, 15.42], [1.294, 4.768, 19.5], [9.979, 8.664, 21.722], [8.228, 8.986, 23.537], [4.729, 6.177, 23.488], [2.981, 4.884, 23.113], [9.977, 0.887, 21.526], [2.982, 10.133, 23.114], [1.226, 6.178, 23.48], [6.104, 9.707, 18.256], [1.226, 0.929, 23.484], [9.975, 0.621, 19.524], [8.34, 3.322, 17.998], [8.299, 4.836, 19.509], [6.48, 10.134, 23.113], [2.982, 3.414, 21.722], [8.228, 2.298, 22.011], [4.95, 9.172, 15.932], [6.476, 3.415, 21.724], [2.981, 0.887, 21.531], [4.73, 8.985, 23.54], [1.198, 3.223, 18.036], [6.474, 6.138, 21.531], [6.565, 7.189, 17.62], [6.477, 8.666, 21.721], [1.228, 2.053, 19.889], [9.979, 6.136, 21.527], [8.228, 7.549, 22.011], [6.478, 4.883, 23.115], [10.052, 5.937, 19.326], [10.005, 1.95, 18.05], [8.25, 8.622, 18.175], [6.662, 4.519, 17.632], [1.169, 8.736, 18.058], [1.232, 3.736, 23.537], [2.981, 6.137, 21.53], [4.733, 0.928, 23.49], [6.836, 1.752, 17.812], [8.231, 6.175, 23.481], [6.646, 0.752, 19.524], [6.505, 5.884, 19.319], [9.981, 3.412, 21.722], [4.73, 7.547, 22.012], [1.231, 2.298, 22.01], [9.98, 4.884, 23.11], [9.86, 9.843, 17.974], [4.551, 8.182, 17.683], [2.872, 1.997, 17.945], [4.729, 2.297, 22.014], [6.478, 0.889, 21.53], [8.23, 2.075, 19.902], [9.865, 0.864, 16.015], [8.455, 5.662, 14.988], [8.24, 6.527, 12.854], [2.888, 4.674, 17.468], [0.082, 0.086, 12.797], [4.275, 7.911, 13.855], [2.811, 0.826, 15.785], [10.076, 4.535, 17.644], [6.253, 6.974, 13.864], [6.492, 5.839, 15.707], [8.212, 9.988, 19.714], [1.53, 2.334, 12.206], [1.221, 10.036, 19.613], [2.697, 7.306, 17.928], [10.051, 4.209, 15.041], [4.845, 3.152, 17.668], [3.452, 3.889, 13.302], [9.513, 2.182, 11.498], [1.276, 9.873, 16.425]]}, "notes_on_the_results": {"known_limit": "Where our DFT code holds a lanthanide's 4f shell in the core, it uses pslibrary's PAW files with an added f projector. That projector was set by agreement with VASP, so a repeat in VASP isn't wholly independent. "}, "run_times": ["melt and quench of 2 cells with the learned potential PET-MAD, 64 runs (164 atoms): 1,963 to 4,196 s each on 4 vCPUs (AMD EPYC, Intel Xeon).", "r²SCAN relaxation in VASP, 128 runs (164 atoms): 984 to 3,728 s each on 16 vCPUs (AMD EPYC, Intel Xeon).", "HSE06 single point in VASP, 4 runs (164 atoms): 1,331 to 1,927 s each on 16 vCPUs (AMD EPYC, Intel Xeon)."]}